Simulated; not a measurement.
{"formula": "SrIn5Ga2", "space_group": "Immm", "property": "plasma frequency and Fermi velocity", "method": {"name": "r²SCAN", "program": "The DFT code and BoltzTraP2 26.3.1", "known_error": "In our tests on 28 metals, its plasma frequencies missed the measured ones by 13% in the median and were mostly too high, most of all in the magnets Fe and FeSn, at 1.7 and 2.6 times the measured."}, "notes": ["BoltzTraP2 interpolated the bands from 1219 irreducible k-points. The sums over the Fermi surface are at 300 K, without spin–orbit coupling. The plasma frequency is Drude's, unscreened. All electrons are taken to have one mean free path λ, which isn't calculated. Correlations that make electrons heavier are left out."], "structure": {"cell": {"a": 4.517, "b": 9.175, "c": 10.106}, "sites": [["Sr", "2a", 0, 0, 0], ["In", "2d", 0.5, 0, 0.5], ["In", "8l", 0, 0.1965, 0.3474], ["Ga", "4j", 0.5, 0, 0.2351]], "relaxed_in": "r²SCAN", "starting_structure": "a calculated one from the Alexandria database"}, "values": {"plasma_frequency_eV": 5.52, "rms_fermi_velocity_1e5_m_per_s": 9.7, "resistivity_times_mean_free_path_1e-16_ohm_m2": 16.8, "lowest_plasma_frequency_eV": 3.81, "highest_plasma_frequency_eV": 6.89, "resistivity_times_mean_free_path_along_best_axis_1e-16_ohm_m2": 11.7, "resistivity_times_mean_free_path_along_worst_axis_1e-16_ohm_m2": 32.0}, "ground_state": {"method": "r²SCAN", "program": "dft", "energy_above_hull_meV_per_atom": 83, "magnetic_order": "none"}, "notes_on_the_results": {"notes": ["The plasma frequency is 6.89 eV along b, 5.43 along a and 3.81 along c, with a root mean square of 5.52. On their own k-mesh, these sums have 0.32 states per eV and atom at the Fermi level.", "The resistivity times λ is 11.7 × 10⁻¹⁶ Ω m² along b, 16.3 along a and 32.0 along c, with a harmonic mean of 16.8."]}, "run_times": {"this_property": ["r²SCAN single point with band energies (8 atoms, 288 k-points, bands at 72 k-points): 26 s on 4 vCPUs (AMD EPYC).", "r²SCAN single point with band energies, 6 runs (8 atoms, 288 k-points): from 8 s (bands at 176 k-points) to 19 s (bands at 1,219 k-points) on 16 vCPUs (AMD EPYC), summing to 79 s.", "BoltzTraP2, band interpolation and Boltzmann transport, 4 runs (8 atoms, 6 bands): from 8 s (72 irreducible k-points) to 17 s (1,219 irreducible k-points) on 4 vCPUs (Intel Xeon), summing to 49 s.", "Together these used 26 vCPU-minutes."]}}